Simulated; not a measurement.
{"formula": "Pb3Cr2(PO4)4", "space_group": "P2_1/c", "property": "band gap", "method": {"name": "HSE06, without phonons or spin–orbit coupling, but for the values that name the coupling", "program": "dft", "known_error": "In our tests on 44 magnetic insulators of 3d metals, HSE06 missed the measured gap, mostly an edge of absorption, by 0.7 eV on average, and was usually too wide."}, "notes": ["Excitations within a partly filled d shell can absorb light far below this gap.", "That is with the moments along c, and is only an estimate, since a magnet's band edges may be other states in the two methods.", "Coordinates of k are in the reciprocal axes of the conventional cell.", "The remaining notes are on the crystal's structure and ground state.", "r²SCAN+U can choose the wrong magnetic order, or give one to a crystal that really has none."], "values": {"band_gap_eV": 4.72, "gap_type": "indirect", "valence_top_at": "Γ", "conduction_bottom_at": "zone-boundary point k = (0, 0, 0.5)", "least_direct_gap_eV": 4.75, "least_direct_gap_at": "Γ", "band_gap_with_spin_orbit_eV": 4.69, "sizes_of_the_largest_moments_within_atomic_spheres_μB": {"Cr": 2.45}}, "structure": {"cell": {"a": 8.97, "b": 9.004, "c": 9.311, "beta": 116.79}, "sites": [["Pb", "2a", 0, 0, 0], ["Pb", "4e", 0.2996, 0.2069, 0.5289], ["Cr", "4e", 0.248, 0.631, 0.2447], ["P", "4e", 0.0193, 0.6381, 0.8441], ["P", "4e", 0.4251, 0.5894, 0.6403], ["O", "4e", 0.0803, 0.0033, 0.7574], ["O", "4e", 0.0939, 0.7053, 0.7371], ["O", "4e", 0.1001, 0.2478, 0.6343], ["O", "4e", 0.1563, 0.5894, 0.0086], ["O", "4e", 0.3133, 0.0428, 0.1281], ["O", "4e", 0.3881, 0.0461, 0.7592], ["O", "4e", 0.3914, 0.6507, 0.4764], ["O", "4e", 0.4096, 0.7171, 0.7439]], "relaxed_in": "r²SCAN+U (U = 1 eV on Cr)", "starting_structure": "a measured one from the Crystallography Open Database"}, "ground_state": {"method": "r²SCAN+U", "program": "dft", "energy_above_hull_meV_per_atom": 0, "band_gap_eV": 3.37, "band_gap_with_spin_orbit_eV": 3.34, "magnetic_order": "antiferromagnetic"}, "notes_on_the_results": {"notes": ["The gap with spin–orbit coupling is HSE06's, less the 0.03 eV that the coupling takes from the gap in r²SCAN+U on this structure."]}, "run_times": {"this_property": ["HSE06 single point with band energies (50 atoms, 12 k-points, bands at 6 k-points, spin-polarised): 68 s on 32 vCPUs (AMD EPYC)."]}}